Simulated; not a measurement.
{"material": "Li(110) on SiO₂(101) (α-cristobalite structure)", "family": "metal films on ceramics with which they would react", "design": {"metal": "Li(110)", "substrate": "cristobalite-SiO2(101)"}, "interface": "Li(110) on SiO₂(101) (α-cristobalite structure)", "metal_structure": "bcc", "model": "A clean film on a clean face, at 0 K. It is strained to a common cell with at least six of its atoms to a layer, and never to a smaller one or a multiple of that, even where the two lattices match, so it usually meets the face at many different sites. The work of adhesion is the work to part them, or twice the metal's surface energy if that is less. The contact angle follows from it by the Young–Dupré equation.", "method": "r²SCAN+rVV10 with PAW, in the DFT code. The learned potential PET-MAD searched for the face's reconstruction and the film's placing, and DFT relaxed the lowest that it found, with the ceramic's lower half held and the film's outer layers rigid. There is no dipole correction. The search had left different reconstructions on the slab's top and its underside, and the film was laid on each. The first is the top's, and the second is the underside's, copied to the top. The work is counted from the more stable interface, which is the second, to the lower of the two bare slabs and of the two free films. The structures, the distances and the work before the sides relax are that interface's. The ceramic's surface energy is that of a slab with the lower of those two reconstructions on both sides, by r²SCAN+rVV10, with its own PAW datasets and a smooth cutoff centred on 540 eV. Each material's crystal, the ceramic's surface energy and the metal's were calculated once beforehand, and aren't among this design's timed runs. The crystals are from the DFT code, and a surface energy whose method isn't given above is from the DFT code.", "check_against_measurements": {"summary": "This method failed its check. On 45 pairs that would react, changes in the work of adhesion were 1.3 J/m² from those of liquid drops, mostly read at second hand, where 0.45 was allowed and predicting none gives 0.94. Under half of the large changes had the right sign. The drops' works were divided by 0.78, for temperature. A real drop lies on the products of its reaction, while this film lies on the unreacted crystal. The angle was not scored, and the height and any barrier are unchecked.", "properties": {}}, "caution": "Some of these results are doubtful; see the notes after them.", "work_of_adhesion_J_per_m2": null, "work_to_part_J_per_m2": null, "work_to_part_before_sides_relax_J_per_m2": null, "work_to_part_by_PET_MAD_J_per_m2": null, "given_back_as_sides_relax_J_per_m2": null, "contact_angle_degrees": null, "metal_surface_energy_J_per_m2": 0.55, "ceramic_surface_energy_mean_of_both_faces_J_per_m2": 0.78, "first_layer_above_highest_ceramic_atom_angstrom": null, "first_layer_to_nearest_ceramic_atom": null, "in_the_top_angstrom_of_a_cell_of_the_bare_face": "1 O, for the reconstruction under the film", "area_angstrom2": 81.6, "film_principal_strains": [-0.0033, -0.0402], "angle_as_laid_between_film_shortest_in_plane_bond_and_face_shortest_repeat_degrees": 34.3, "k_mesh": [5, 2, 1], "electron_barrier_with_HSE06_edges_eV": null, "ceramic_HSE06_gap_on_its_mesh_eV": 7.63, "barrier_range_over_the_middle_atoms_eV": null, "barrier_definition": "The bulk's HSE06 conduction edge, lined up on the electrostatic potential at the slab's middle atoms, less the slab's r²SCAN+rVV10 Fermi level. The range is the span of those atoms' line-ups. That span is between single sites of a thin, relaxed slab, and isn't the mean's error. In 173 test designs the innermost atoms alone moved the mean by at most about 0.25 eV.", "crystals": ["SiO₂ is indexed in P41212, with a = 4.897 Å, c = 6.746 Å, as DFT relaxed it. It started from the Crystallography Open Database's entry 9009686, which PET-MAD relaxed first."], "structure_relaxed_by_PET_MAD": {"cell_angstrom": [[0.0, 4.897, 0.0], [-16.672, 0.0, 0.0], [0.0, 0.0, 35.735]], "elements": ["O", "O", "O", "O", "Si", "Si", "O", "O", "Si", "Si", "O", "O", "O", "O", "Si", "Si", "O", "O", "Si", "Si", "O", "O", "O", "O", "O", "O", "O", "O", "Si", "Si", "O", "O", "Si", "Si", "O", "O", "O", "O", "Si", "Si", "O", "O", "Si", "Si", "O", "O", "O", "O", "O", "O", "O", "O", "Si", "Si", "O", "O", "Si", "Si", "O", "O", "O", "O", "Si", "Si", "O", "O", "Si", "Si", "O", "O", "O", "O", "O", "O", "O", "O", "Si", "Si", "O", "O", "Si", "Si", "O", "O", "O", "O", "Si", "Si", "O", "O", "Si", "Si", "O", "O", "O", "O", "Li", "Li", "Li", "Li", "Li", "Li", "Li", "Li", "Li", "Li", "Li", "Li", "Li", "Li", "Li", "Li", "Li", "Li", "Li", "Li", "Li", "Li", "Li", "Li", "Li", "Li", "Li", "Li", "Li", "Li", "Li", "Li", "Li", "Li", "Li", "Li", "Li", "Li", "Li", "Li"], "positions_angstrom": [[-5.527, 2.805, 5.5], [-13.863, 2.805, 5.5], [-16.076, 1.498, 6.55], [-7.74, 1.498, 6.55], [-0.417, 0.959, 7.697], [-8.752, 0.959, 7.697], [-0.844, 4.324, 7.425], [-9.18, 4.324, 7.425], [-4.929, 3.761, 6.72], [-13.265, 3.761, 6.72], [-5.401, 0.38, 6.678], [-13.737, 0.38, 6.678], [-5.673, 2.808, 7.857], [-14.009, 2.808, 7.857], [-6.161, 1.785, 6.639], [-14.497, 1.785, 6.639], [-1.748, 1.863, 7.692], [-10.084, 1.863, 7.692], [-2.122, 3.423, 7.845], [-10.458, 3.423, 7.845], [-3.333, 3.756, 6.838], [-11.669, 3.756, 6.838], [-7.99, 1.087, 9.103], [-16.326, 1.087, 9.103], [-2.543, 3.732, 9.364], [-10.878, 3.732, 9.364], [-5.753, 1.016, 10.438], [-14.089, 1.016, 10.438], [-7.338, 0.741, 10.53], [-15.674, 0.741, 10.53], [-7.6, 4.087, 10.88], [-15.935, 4.087, 10.88], [-2.906, 3.867, 10.928], [-11.242, 3.867, 10.928], [-3.278, 0.513, 11.217], [-11.613, 0.513, 11.217], [-4.184, 2.96, 11.312], [-12.52, 2.96, 11.312], [-4.594, 1.408, 11.488], [-12.93, 1.408, 11.488], [-8.035, 1.65, 11.67], [-16.37, 1.65, 11.67], [-0.061, 3.191, 11.965], [-8.396, 3.191, 11.965], [-1.648, 3.438, 11.833], [-9.984, 3.438, 11.833], [-5.107, 1.149, 13.014], [-13.486, 1.159, 13.006], [-7.949, 3.568, 13.481], [-16.284, 3.587, 13.476], [-3.047, 1.064, 14.695], [-11.349, 1.115, 14.516], [-4.624, 0.783, 14.489], [-12.941, 0.847, 14.473], [-4.912, 4.124, 14.828], [-13.216, 4.209, 14.909], [-0.117, 3.899, 14.96], [-8.445, 3.887, 14.967], [-0.511, 0.555, 15.175], [-8.848, 0.544, 15.152], [-1.412, 3.016, 15.365], [-9.738, 3.006, 15.392], [-1.778, 1.463, 15.579], [-10.13, 1.449, 15.496], [-5.45, 1.658, 15.582], [-13.686, 1.742, 15.61], [-5.677, 3.215, 15.911], [-14.004, 3.28, 15.952], [-7.246, 3.55, 16.002], [-15.583, 3.557, 15.989], [-2.097, 1.293, 17.174], [-10.609, 1.181, 17.032], [-5.065, 3.515, 17.389], [-13.497, 3.578, 17.484], [-1.375, 1.219, 19.734], [-9.697, 1.326, 19.51], [-2.58, 0.958, 18.652], [-10.946, 0.932, 18.56], [-2.954, 4.298, 18.816], [-11.299, 4.278, 18.852], [-6.86, 4.309, 19.718], [-15.17, 4.158, 19.886], [-7.289, 0.464, 18.521], [-15.654, 0.319, 18.732], [-7.703, 2.946, 19.697], [-15.987, 2.776, 19.968], [-8.111, 1.413, 19.583], [-16.465, 1.254, 19.82], [-3.842, 1.872, 19.104], [-12.215, 1.826, 19.051], [-4.281, 3.392, 18.767], [-12.615, 3.364, 18.79], [-5.311, 3.957, 19.922], [-13.598, 3.836, 20.065], [-7.518, 0.466, 20.859], [-15.833, 0.276, 21.079], [-16.707, 3.846, 22.424], [-18.297, 6.205, 23.106], [-19.928, 3.667, 22.995], [-21.522, 6.032, 22.976], [-23.208, 3.494, 23.215], [-24.773, 5.801, 22.667], [-26.571, 3.429, 23.028], [-28.305, 5.926, 23.076], [-29.7, 3.501, 22.052], [-14.992, 5.986, 22.745], [-14.86, 3.575, 24.923], [-16.507, 6.071, 25.369], [-18.126, 3.65, 25.215], [-19.917, 6.076, 25.389], [-21.517, 3.615, 25.402], [-23.256, 6.027, 25.32], [-24.924, 3.583, 25.402], [-26.484, 6.007, 25.278], [-28.34, 3.573, 25.223], [-29.983, 6.035, 25.343], [-16.552, 4.008, 27.779], [-18.219, 6.457, 27.779], [-19.886, 4.008, 27.779], [-21.553, 6.457, 27.779], [-23.22, 4.008, 27.779], [-24.888, 6.457, 27.779], [-26.555, 4.008, 27.779], [-28.222, 6.457, 27.779], [-29.889, 4.008, 27.779], [-14.885, 6.457, 27.779], [-14.885, 4.008, 30.235], [-16.552, 6.457, 30.235], [-18.219, 4.008, 30.235], [-19.886, 6.457, 30.235], [-21.553, 4.008, 30.235], [-23.22, 6.457, 30.235], [-24.888, 4.008, 30.235], [-26.555, 6.457, 30.235], [-28.222, 4.008, 30.235], [-29.889, 6.457, 30.235]]}, "structure_relaxed_by_DFT": {"cell_angstrom": [[0.0, 4.897, 0.0], [-16.672, 0.0, 0.0], [0.0, 0.0, 35.735]], "elements": ["O", "O", "O", "O", "Si", "Si", "O", "O", "Si", "Si", "O", "O", "O", "O", "Si", "Si", "O", "O", "Si", "Si", "O", "O", "O", "O", "O", "O", "O", "O", "Si", "Si", "O", "O", "Si", "Si", "O", "O", "O", "O", "Si", "Si", "O", "O", "Si", "Si", "O", "O", "O", "O", "O", "O", "O", "O", "Si", "Si", "O", "O", "Si", "Si", "O", "O", "O", "O", "Si", "Si", "O", "O", "Si", "Si", "O", "O", "O", "O", "O", "O", "O", "O", "Si", "Si", "O", "O", "Si", "Si", "O", "O", "O", "O", "Si", "Si", "O", "O", "Si", "Si", "O", "O", "O", "O", "Li", "Li", "Li", "Li", "Li", "Li", "Li", "Li", "Li", "Li", "Li", "Li", "Li", "Li", "Li", "Li", "Li", "Li", "Li", "Li", "Li", "Li", "Li", "Li", "Li", "Li", "Li", "Li", "Li", "Li", "Li", "Li", "Li", "Li", "Li", "Li", "Li", "Li", "Li", "Li"], "positions_angstrom": [[-5.527, 2.805, 5.5], [-13.863, 2.805, 5.5], [-16.076, 1.498, 6.55], [-7.74, 1.498, 6.55], [-0.417, 0.959, 7.697], [-8.752, 0.959, 7.697], [-0.844, 4.324, 7.425], [-9.18, 4.324, 7.425], [-4.929, 3.761, 6.72], [-13.265, 3.761, 6.72], [-5.401, 0.38, 6.678], [-13.737, 0.38, 6.678], [-5.673, 2.808, 7.857], [-14.009, 2.808, 7.857], [-6.161, 1.785, 6.639], [-14.497, 1.785, 6.639], [-1.748, 1.863, 7.692], [-10.084, 1.863, 7.692], [-2.122, 3.423, 7.845], [-10.458, 3.423, 7.845], [-3.333, 3.756, 6.838], [-11.669, 3.756, 6.838], [-7.99, 1.087, 9.103], [-16.326, 1.087, 9.103], [-2.543, 3.732, 9.364], [-10.878, 3.732, 9.364], [-5.753, 1.016, 10.438], [-14.089, 1.016, 10.438], [-7.338, 0.741, 10.53], [-15.674, 0.741, 10.53], [-7.6, 4.087, 10.88], [-15.935, 4.087, 10.88], [-2.906, 3.867, 10.928], [-11.242, 3.867, 10.928], [-3.278, 0.513, 11.217], [-11.613, 0.513, 11.217], [-4.184, 2.96, 11.312], [-12.52, 2.96, 11.312], [-4.594, 1.408, 11.488], [-12.93, 1.408, 11.488], [-8.035, 1.65, 11.67], [-16.37, 1.65, 11.67], [-0.061, 3.191, 11.965], [-8.396, 3.191, 11.965], [-1.648, 3.438, 11.833], [-9.984, 3.438, 11.833], [-5.143, 1.138, 12.982], [-13.514, 1.148, 12.977], [-7.941, 3.572, 13.46], [-16.272, 3.591, 13.454], [-3.061, 1.042, 14.586], [-11.37, 1.096, 14.435], [-4.646, 0.76, 14.466], [-12.962, 0.822, 14.457], [-4.955, 4.099, 14.762], [-13.255, 4.18, 14.843], [-0.128, 3.883, 14.951], [-8.464, 3.877, 14.955], [-0.539, 0.538, 15.123], [-8.876, 0.535, 15.095], [-1.432, 2.99, 15.284], [-9.766, 2.988, 15.317], [-1.814, 1.441, 15.528], [-10.167, 1.431, 15.455], [-5.465, 1.643, 15.539], [-13.708, 1.727, 15.568], [-5.69, 3.201, 15.892], [-14.01, 3.266, 15.944], [-7.265, 3.526, 15.971], [-15.596, 3.532, 15.963], [-2.198, 1.271, 17.079], [-10.686, 1.154, 16.949], [-5.044, 3.515, 17.324], [-13.455, 3.582, 17.423], [-1.373, 1.25, 19.596], [-9.694, 1.375, 19.372], [-2.604, 0.952, 18.603], [-10.967, 0.929, 18.513], [-2.961, 4.285, 18.731], [-11.289, 4.266, 18.771], [-6.874, 4.38, 19.692], [-15.178, 4.141, 19.916], [-7.262, 0.549, 18.478], [-15.651, 0.289, 18.73], [-7.733, 3.034, 19.538], [-15.948, 2.751, 19.765], [-8.113, 1.491, 19.538], [-16.466, 1.247, 19.803], [-3.879, 1.859, 19.025], [-12.242, 1.819, 18.965], [-4.297, 3.392, 18.74], [-12.625, 3.372, 18.785], [-5.325, 3.993, 19.847], [-13.584, 3.869, 20.024], [-7.548, 0.541, 20.806], [-15.883, 0.263, 21.071], [-16.67, 3.941, 22.701], [-18.29, 6.31, 23.167], [-19.908, 3.734, 23.003], [-21.473, 6.093, 23.024], [-23.153, 3.494, 23.37], [-24.702, 5.83, 22.681], [-26.455, 3.452, 23.041], [-28.187, 5.972, 23.044], [-29.717, 3.559, 22.336], [-14.98, 6.098, 22.799], [-14.848, 3.612, 25.026], [-16.504, 6.122, 25.404], [-18.144, 3.705, 25.304], [-19.899, 6.101, 25.438], [-21.454, 3.641, 25.468], [-23.234, 6.035, 25.356], [-24.919, 3.594, 25.474], [-26.446, 6.027, 25.299], [-28.292, 3.6, 25.251], [-29.945, 6.053, 25.309], [-16.548, 3.972, 27.803], [-18.215, 6.42, 27.803], [-19.882, 3.972, 27.803], [-21.549, 6.42, 27.803], [-23.216, 3.972, 27.803], [-24.884, 6.42, 27.803], [-26.551, 3.972, 27.803], [-28.218, 6.42, 27.803], [-29.885, 3.972, 27.803], [-14.881, 6.42, 27.803], [-14.881, 3.972, 30.259], [-16.548, 6.42, 30.259], [-18.215, 3.972, 30.259], [-19.882, 6.42, 30.259], [-21.549, 3.972, 30.259], [-23.216, 6.42, 30.259], [-24.884, 3.972, 30.259], [-26.551, 6.42, 30.259], [-28.218, 3.972, 30.259], [-29.885, 6.42, 30.259]]}, "notes_on_the_results": {"warnings": ["The face's reconstructions come from short searches, so the film or the bare face may prefer yet another.", "By PET-MAD's energies of known phases, these two would react, by 0.49 eV an atom. This is their contact before any new phase has grown."], "why_null": "Values of work_of_adhesion_J_per_m2, work_to_part_J_per_m2, work_to_part_before_sides_relax_J_per_m2, work_to_part_by_PET_MAD_J_per_m2, given_back_as_sides_relax_J_per_m2, contact_angle_degrees, first_layer_above_highest_ceramic_atom_angstrom, first_layer_to_nearest_ceramic_atom, electron_barrier_with_HSE06_edges_eV and barrier_range_over_the_middle_atoms_eV that aren't known to be sound are left out."}, "run_times": ["search of a film's placings with PET-MAD (136 atoms): 132 s on 16 vCPUs (AMD EPYC).", "r²SCAN+rVV10 relaxation of a slab, 6 runs (40 to 136 atoms): 28 to 2,016 s each on 16 vCPUs (AMD EPYC, Intel Xeon).", "r²SCAN+rVV10 single point of a bare slab, 2 runs (96 atoms): 40 to 43 s each on 16 vCPUs (Intel Xeon).", "r²SCAN+rVV10 single point of a bare film in the DFT code, 2 runs (40 atoms): 19 to 38 s each on 16 vCPUs (Intel Xeon).", "r²SCAN+rVV10 single point of a joined cell, 2 runs (136 atoms): 67 to 138 s each on 16 vCPUs (Intel Xeon).", "r²SCAN+rVV10 single point of a crystal (12 atoms): 40 s on 16 vCPUs (Intel Xeon).", "HSE06 single point of a crystal (12 atoms): 16 s on 16 vCPUs (Intel Xeon).", "search of a film's placings with PET-MAD (136 atoms): 133 s on 16 vCPUs (AMD EPYC).", "r²SCAN+rVV10 relaxation of a joined cell (136 atoms): 659 s on 16 vCPUs (Intel Xeon).", "r²SCAN+rVV10 relaxation of a bare slab, 2 runs (96 atoms): 108 to 191 s each on 16 vCPUs (Intel Xeon).", "r²SCAN+rVV10 relaxation of a bare film in the DFT code, 2 runs (40 atoms): 76 to 221 s each on 16 vCPUs (Intel Xeon)."]}